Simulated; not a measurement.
{"formula": "Ca5Pt2Bi", "space_group": "I4/mcm", "property": "plasma frequency and Fermi velocity", "method": {"name": "r²SCAN", "program": "The DFT code and BoltzTraP2 26.3.1", "known_error": "In our tests on 28 metals, its plasma frequencies missed the measured ones by 13% in the median and were mostly too high, most of all in the magnets Fe and FeSn, at 1.7 and 2.6 times the measured."}, "notes": ["BoltzTraP2 interpolated the bands from 851 irreducible k-points. The sums over the Fermi surface are at 300 K, without spin–orbit coupling. The plasma frequency is Drude's, unscreened. All electrons are taken to have one mean free path λ, which isn't calculated. Correlations that make electrons heavier are left out."], "values": {"plasma_frequency_eV": 2.22, "rms_fermi_velocity_1e5_m_per_s": 2.93, "resistivity_times_mean_free_path_1e-16_ohm_m2": 31.4, "lowest_plasma_frequency_eV": 1.82, "highest_plasma_frequency_eV": 2.4, "resistivity_times_mean_free_path_along_best_axis_1e-16_ohm_m2": 27.3, "resistivity_times_mean_free_path_along_worst_axis_1e-16_ohm_m2": 44.7}, "structure": {"cell": {"a": 7.827, "c": 14.707}, "sites": [["Ca", "4c", 0, 0, 0], ["Ca", "16l", 0.1707, 0.6707, 0.1313], ["Pt", "8h", 0.3758, 0.8758, 0], ["Bi", "4a", 0, 0, 0.25]], "relaxed_in": "r²SCAN", "starting_structure": "a calculated one, made by putting other elements into a structure from the Materials Project or the Crystallography Open Database and relaxing it with the learned potential PET-OMat"}, "ground_state": {"method": "r²SCAN", "program": "dft", "energy_above_hull_meV_per_atom": 6, "magnetic_order": "none"}, "notes_on_the_results": {"notes": ["The plasma frequency is 2.40 eV in the ab plane and 1.82 along c, with a root mean square of 2.22. On their own k-mesh, these sums have 0.62 states per eV and atom at the Fermi level.", "The resistivity times λ is 27.3 × 10⁻¹⁶ Ω m² in the ab plane and 44.7 along c, with a harmonic mean of 31.4."]}, "run_times": {"this_property": ["r²SCAN single point with band energies, 9 runs (16 atoms, 5×5×5 k-mesh): from 12 s (bands at 27 k-points) to 72 s (bands at 851 k-points) on 16 vCPUs (AMD EPYC), summing to 5.2 min.", "BoltzTraP2, band interpolation and Boltzmann transport, 5 runs (16 atoms, 6 bands): from 2 s (27 irreducible k-points) to 8 s (851 irreducible k-points) on 4 vCPUs (AMD EPYC), summing to 18 s.", "Together these used 85 vCPU-minutes."]}}